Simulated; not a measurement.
{"property": "capture of carriers at a defect's level", "host": "α-Al₂O₃", "formula": "Al2O3", "space_group": "R-3c", "defect": "Ge on a site of Al next to Ge on a site of Al", "symbol": "Ge_Al–Ge_Al", "level": "(-2/-3)", "series": ["Capture at the levels of Ge_Al–Ge_Al in α-Al₂O₃", "Capture at the (-2/-3) level of Ge_Al in α-Al₂O₃, alone and with a neighbouring defect"], "method": "Every value is calculated by DFT, and not measured, in our plane-wave PAW DFT code. Each is under its method's name: the screened hybrid HSE06; DD-r²SCAN, which is r²SCAN with a share of 1/ε∞ = 0.322 of unscreened exact exchange; the middle-range hybrid HISS; or plain r²SCAN, whose gap is too narrow. The cell has 190 sites, on r²SCAN's lattice, with one mean-value k-point and smooth cutoffs centred on 510 eV (HSE06 and HISS) and 540 eV (DD-r²SCAN and r²SCAN). Each charge's start came from a search of many sites, shapes and spins in r²SCAN and HSE06, on an earlier build. HSE06 relaxed those starts. To find two states that a downhill path joins, one charge's structure is then given the other charge and relaxed. Each method relaxed both states at those spins, and followed each along the line through the minima, with closed shells kept unpolarised. Lower electronic states were searched for at both minima's structures, and not at the other points. The points take a looser SCF tolerance than the default, which moved a test's energy by under 0.2 meV. Where the carrier leaves its orbital on the defect, the difference of the two curves is extended as a straight line. Levels have Kumagai and Oba's correction (Phys. Rev. B 89, 195205), and count from that method's own band edges. The ions beyond the cell are added, as a second vibration that a point charge displaces, to the relaxation energies, Huang–Rhys factors, light, barriers and cross-sections. Cross-sections follow Alkauskas, Yan and Van de Walle (Phys. Rev. B 90, 075202), on each method's anharmonic curves. All take HSE06's electron–phonon coupling with the bands within 26 meV of the edge, uncorrected for the cell's charge, and a point charge's Sommerfeld factor at HSE06's harmonic mean mass. That analysis is by our own code. There is no spin–orbit coupling, dispersion term, vibrational entropy or narrowing of the gap by vibrations.", "lab_check": {"result": "This kind missed most of the marks that were set before it was compared with measurements. Only its levels passed. The figures are HSE06's, mostly for Si, Ge and GaN, and no gate oxide or silicon nitride was checked.", "levels": "Passed in HSE06 and DD-r²SCAN, and missed in the other two. 55 of 57 were found, and missed by 0.13 eV on average (10% of the gap), and by up to 0.67. DD-r²SCAN's missed by 0.13, HISS's by 0.18 and r²SCAN's by 0.28. Differences within a host missed by 0.14 eV, which is 90% of their mean size, though those over 0.2 eV had the right sign in 93% of pairs. The only three in oxides (Ga₂O₃ and ZnO) were all about 0.4 eV too shallow (34 to 71% of their depth). HSE06's gaps of GaN and AlN are 8% too narrow, and the other hybrids' 5 to 16% too wide. Oxides' gaps may be further off.", "relaxation_energies": "Missed. 20 were too large by 0.17 eV on average (53% of the measured mean), as an offset and not a factor, and the other hybrids' were larger still. In GaN about 0.07 eV of that comes from how the measured ones are defined. Changes within a host were good to 28%, and those over 0.1 eV had the right sign in 96% of pairs. Ten phonon energies were 37% too low, largely as they leave out the ions beyond the cell.", "light": "Missed. All 16 energies were too low, by 0.45 eV on average (17%; DD-r²SCAN's missed by 12% and HISS's by 11%) and by up to 1.3 in ZnO, though changes over 0.2 eV within a host all had the right sign. Ten widths in GaN were within 11% on average, but their order was unreliable.", "cross_sections": "Missed badly. 30 of 44 got a value. The 16 that release under three times their relaxation energy were off by a median factor of 10, and by up to 10⁵. The other 14 were off by a median factor of about 6,000, and by up to 10¹⁰ or more, nearly all too low, as were all 7 at attractive centres.", "barriers": "Missed. The cross-sections' own had a value for only 11, which missed by 0.02 eV on average, or as much as their size. Of the 16 classical barriers on the curves, 8 were under 0.1 eV, and the rest were 0.12 to 2.3 eV. So a high barrier or a small cross-section here doesn't show that the real capture is slow."}, "known_error": "A random sample, of 69 levels of 25 defects, was repeated in HSE06 in a cell about twice as large, at one k-point. In gaps over 2 eV the levels moved by 0.3% of the gap on average, the relaxation energies by 1.5% of their mean and the barriers by 5% of theirs. In narrower gaps those were 1.3%, 7% and 27%, the last mostly in a few cases. Cross-sections typically moved under twofold, but at worst by over 10⁵ (in Ge). By the later, fuller set of those repeats, about one in nine distances between the minima, and one in seven Huang–Rhys factors, moved by 10% or more. Searching 26 crossings in all coordinates changed their barriers by about 20% of their mean, and lowered 5 by over 0.1 eV. In a small cell, VASP's HSE06 repeated 172 sums of the two relaxation energies to 0.3% of their mean in the wider gaps, and to 0.5% in the narrower. In one more it ended in another electronic state, and was 55% higher. A barrier that rests on an extended curve is rough. Searching 61 defects again, with three times the random moves, found a lower state at 7 of their 183 stable charges (4%).", "definitions": "Q is the mass-weighted distance along the straight line from the higher charge's minimum (x = 0) to the lower's (x = 1). A charge's relaxation energy is its energy at the other's structure above its own minimum. Its phonon energy is from the cell's curvature along Q about that minimum, and its Huang–Rhys factor counts the phonons in its relaxation. A barrier on the curves is the least classical energy at which the two states meet, with the carrier at its band's edge. Tunnelling or a crossing off the line can make a real activation energy far lower, and a repulsive centre's field adds to it. Marcus's is (released − λ)²/4λ, for the mean relaxation energy λ, where the two are within twofold. A capture is inverted if it releases more than the final charge's relaxation energy. Light's energies are vertical ones, between the level and that band's edge. They're given where they lie in the gap and both charges keep the carrier on the defect, and don't show that it glows. A width is at half height, for a Gaussian. It takes one vibration along the line for all those in the cell, and so is narrower than they would give wherever soft and stiff ones both take part. A cross-section is for direct capture by many phonons alone, into one final structure, and is the coefficient over √(3kT/m), with the density-of-states mass. It leaves out capture through excited or hydrogen-like states, other vibrations, Auger capture and light, so a real one can be far larger. The carrier is taken to be in its band, though many oxides trap holes by themselves. A host's atom between the sites, with an empty site beside it, has sometimes just swung aside by about 1 Å, with its bonds whole. A small v is a vacancy.", "notes_with_values_in_HSE06_unless_they_name_another_method": ["Some of these results are doubtful; see the notes after them."], "band_gap_eV": {"HSE06": 8.11, "DD-r²SCAN": 10.15, "HISS": 9.45, "r²SCAN": 7.15}, "level_above_valence_band_eV": {"HSE06": 7.96, "DD-r²SCAN": 8.93, "HISS": 8.61, "r²SCAN": 7.13}, "distance_between_the_minima_u½Å": {"HSE06": 4.77, "DD-r²SCAN": 4.84, "HISS": 4.7, "r²SCAN": 4.88}, "longest_move_of_an_atom_Å": {"HSE06": 0.48, "DD-r²SCAN": 0.5, "HISS": 0.48, "r²SCAN": 0.49}, "part_of_each_relaxation_energy_from_ions_beyond_the_cell_eV": 0.39, "states": [{"charge": -2, "net_spin_μB": 0, "structure_in_HSE06": "One Ge lies 0.30 Å from a 6-fold site of Al, with 6 O at 2.01 to 2.35 Å. One Ge lies on a 6-fold site of Al, with 6 O at 2.06 to 2.30 Å. Those two atoms are 3.41 Å apart.", "relaxation_energy_eV": {"HSE06": 1.69, "DD-r²SCAN": 1.79, "HISS": 1.77, "r²SCAN": 1.68}, "phonon_energy_meV": {"HSE06": 26, "DD-r²SCAN": 26, "HISS": 27, "r²SCAN": 26}, "Huang_Rhys_factor": {"HSE06": 53.0, "DD-r²SCAN": 57.0, "HISS": 55.0, "r²SCAN": 53.0}}, {"charge": -3, "net_spin_μB": 1, "structure_in_HSE06": "One Ge lies 0.79 Å from a 6-fold site of Al, with 3 O at 2.00 to 2.12 Å. One Ge lies on a 6-fold site of Al, with 6 O at 2.08 to 2.25 Å. Those two atoms are 2.99 Å apart.", "relaxation_is_a_rough_one_from_an_extended_curve_in": "HSE06 and r²SCAN", "relaxation_energy_eV": {"HSE06": 1.88, "DD-r²SCAN": 2.15, "HISS": 2.1, "r²SCAN": 1.75}, "phonon_energy_meV": {"HSE06": 24, "DD-r²SCAN": 24, "HISS": 25, "r²SCAN": 23}, "Huang_Rhys_factor": {"HSE06": 66.0, "DD-r²SCAN": 76.0, "HISS": 72.0, "r²SCAN": 61.0}}], "electron_capture": {"reaction": "Ge_Al–Ge_Al(-2) + e⁻ → Ge_Al–Ge_Al(-3)", "centre": "repulsive", "energy_released_eV": {"HSE06": 0.15, "DD-r²SCAN": 1.22, "HISS": 0.84, "r²SCAN": 0.02}, "Marcus's_barrier_eV": {"HSE06": 0.37, "DD-r²SCAN": 0.07, "HISS": 0.16, "r²SCAN": 0.42}, "absorbed_light_that_frees_the_carrier_eV": {"HSE06": 1.84, "DD-r²SCAN": 3.01, "HISS": 2.61, "r²SCAN": 1.7}, "direct_multiphonon_cross_section_at_300_K_cm²": {"HSE06": "under 1e-24", "DD-r²SCAN": 2.4e-20, "HISS": 9e-22, "r²SCAN": "under 1e-24"}, "in_HSE06": {"coupling_eV_per_u½Å": 0.014, "coupling_taken_at": "Ge_Al–Ge_Al(-3)", "Sommerfeld_factor_at_300_K": 0.00023}}, "hole_capture": {"reaction": "Ge_Al–Ge_Al(-3) + h⁺ → Ge_Al–Ge_Al(-2)", "centre": "attractive", "energy_released_eV": {"HSE06": 7.96, "DD-r²SCAN": 8.93, "HISS": 8.61, "r²SCAN": 7.13}, "barrier_rests_on_an_extended_curve_in": "HSE06 and r²SCAN", "barrier_on_the_curves_eV": {"HSE06": "over 2.5", "DD-r²SCAN": "over 2.5", "HISS": "over 2.5", "r²SCAN": "over 2.5"}, "Marcus's_barrier_eV": {"HSE06": "over 2.5", "DD-r²SCAN": "over 2.5", "HISS": "over 2.5", "r²SCAN": "over 2.5"}, "emitted_light_eV": {"HSE06": 6.27, "DD-r²SCAN": 7.14, "HISS": 6.84, "r²SCAN": 5.45}, "its_width_at_0_K_eV": {"HSE06": 0.57, "DD-r²SCAN": 0.59, "HISS": 0.59, "r²SCAN": 0.57}, "doubts_on_the_cross_section": "In HSE06 the capture releases over three times its relaxation energy, where one vibration gives far too little, and other routes usually take over. An attractive centre often captures much faster through its hydrogen-like states.", "direct_multiphonon_cross_section_at_300_K_cm²": {"HSE06": "under 1e-24", "DD-r²SCAN": "under 1e-24", "HISS": "under 1e-24", "r²SCAN": "under 1e-24"}, "in_HSE06": {"coupling_eV_per_u½Å": 0.029, "coupling_taken_at": "Ge_Al–Ge_Al(-3)", "Sommerfeld_factor_at_300_K": 46.0}}, "agreement_between_methods": {"the_level_lies": {"in the gap's upper half": "HSE06, DD-r²SCAN, HISS and r²SCAN"}, "the_lower_barrier_on_the_curves_is": {"the electron's": "HSE06, DD-r²SCAN, HISS and r²SCAN"}, "the_electron's_capture_is": {"not inverted": "HSE06, DD-r²SCAN, HISS and r²SCAN"}, "the_hole's_capture_is": {"inverted": "HSE06, DD-r²SCAN, HISS and r²SCAN"}, "range_of_λ_among_the_hybrids_as_percent_of_its_mean": 10}, "atoms_in_HSE06": {"orbital_that_takes_the_carrier": "By Löwdin's projections at x = 0.4 and one k-point, which can make like atoms differ, it has 62% on Ge1 (mostly p), and 1% on the half of the atoms that is furthest from the defect.", "bonds_and_near_distances_that_change_most_Å_from_-2_to_-3": ["O7–Ge1 2.270 → 2.741", "O9–Ge1 2.290 → 2.706", "Al1–O12 2.010 → 2.140", "O1–Ge2 2.108 → 2.214", "Al2–O4 1.868 → 1.769", "Al1–O13 1.939 → 2.037"], "columns": "atom | place at x = 0, in Å from the defect's middle | move to x = 1, in Å | moments at x = 0 and 1, in μB | Bader charges likewise", "nearest_atoms": ["Ge1 | 0.02 -1.35 -1.05 | 0.00 0.07 0.48 | 0.00 0.48 | 1.42 0.82", "Ge2 | -0.02 1.35 1.05 | -0.01 -0.05 -0.09 | 0.00 0.04 | 1.42 1.36", "O1 | -0.95 0.34 -0.55 | -0.16 0.02 -0.18 | 0.00 0.03 | -1.57 -1.59", "O2 | -1.96 1.23 1.72 | -0.01 0.01 -0.01 | 0.00 0.00 | -1.67 -1.67", "O3 | -1.05 -3.03 -0.46 | 0.00 0.02 0.00 | 0.00 0.02 | -1.67 -1.66", "O4 | 1.15 -0.33 1.65 | 0.12 0.09 0.12 | 0.00 0.04 | -1.67 -1.71", "O5 | 2.08 -1.56 -0.48 | 0.04 0.01 0.02 | 0.00 0.01 | -1.68 -1.69", "O6 | 0.95 3.15 1.69 | -0.04 -0.09 0.00 | 0.00 0.01 | -1.68 -1.67", "O7 | -1.49 -1.44 -2.74 | -0.05 0.00 -0.08 | 0.00 0.03 | -1.67 -1.71", "O8 | -0.67 2.77 -0.61 | 0.00 -0.01 -0.01 | 0.00 0.01 | -1.67 -1.66", "O9 | 0.77 -0.04 -2.77 | 0.02 0.04 -0.06 | 0.00 0.04 | -1.67 -1.71", "O10 | 1.58 1.29 -0.61 | 0.00 -0.02 0.00 | 0.00 0.00 | -1.68 -1.67", "O11 | 0.85 -2.71 -2.76 | 0.01 -0.03 -0.04 | 0.00 0.04 | -1.68 -1.71", "Al1 | 0.05 -1.47 2.49 | 0.00 0.05 -0.13 | 0.00 0.06 | 2.59 2.57", "Al2 | 2.45 -0.10 2.97 | 0.04 -0.01 0.07 | 0.00 0.01 | 2.59 2.58", "O12 | 1.51 -1.44 3.87 | 0.03 -0.01 0.03 | 0.00 0.00 | -1.73 -1.72", "O13 | -0.68 -2.67 3.82 | 0.00 0.01 -0.02 | 0.00 0.00 | -1.73 -1.73"]}, "curves_in_HSE06": {"columns": "x | Q in u½Å | the cell's energy in eV above its own minimum, of Ge_Al–Ge_Al(-2) | of Ge_Al–Ge_Al(-3). Brackets mark a point that the curve leaves out, as one charge's electrons are changing their state there or before it, and a dash one that wasn't obtained.", "points": ["-1.02 | -4.89 | 2.635 | (3.928)", "-0.78 | -3.73 | 1.428 | (2.740)", "-0.54 | -2.56 | 0.625 | (1.955)", "-0.29 | -1.37 | 0.168 | (1.509)", "0.00 | 0.00 | 0.000 | (1.308)", "0.20 | 0.95 | 0.070 | 0.966", "0.40 | 1.91 | 0.261 | 0.546", "0.60 | 2.86 | 0.545 | 0.241", "0.80 | 3.82 | 0.896 | 0.061", "1.00 | 4.77 | 1.293 | 0.000", "1.31 | 6.23 | 1.989 | 0.151", "1.60 | 7.64 | 2.850 | 0.627", "1.88 | 8.95 | 3.955 | 1.427", "2.15 | 10.26 | (5.479) | 2.640"]}, "host_crystal": {"primitive_cell_Å": ["-4.7596 0.0000 0.0000", "2.3798 -4.1219 0.0000", "-2.3798 1.3740 4.3321"], "supercell_matrix": [[-2, -3, -1], [0, 2, -1], [3, 0, -1]], "nearest_image_Å": 12.7, "means_over_directions_in_r²SCAN": {"optical_permittivity": 3.1, "static_permittivity": 10.1, "mean_longitudinal_optical_phonon_meV": 108}, "masses_of_one_band_and_valley_in_HSE06": {"electron": {"density_of_states": 0.38, "harmonic_mean": 0.38}, "hole": {"density_of_states": 2.1, "harmonic_mean": 0.9}}}, "notes_on_the_results": {"notes_with_values_in_HSE06_unless_they_name_another_method": ["Ge_Al–Ge_Al(-3) is never the lowest charge (a negative U), by at least 0.09 eV: -2 and -4 are equal at 7.87 eV from the valence band's edge.", "In the search for starts this pair at -2 and -3 lay above its separated parts at every Fermi level, so there it isn't bound, and would last only while they can't move."]}, "run_times": ["HSE06 relaxation and search for lower electronic states in our DFT code, 3 runs (190 atoms): 22 to 25 s each on one H100.", "HSE06 in our DFT code: both charges' relaxations, the points of both curves, and the searches for lower electronic states (190 atoms): 145 s on one H100.", "HSE06 relaxation of the perfect supercell, and band edges in the primitive cell, in our DFT code (190 atoms): 22 s on one H200.", "HSE06 electron–phonon couplings with the band edges in our DFT code (190 atoms): 82 s on one H100.", "DD-r²SCAN in our DFT code: both charges' relaxations, the points of both curves, and the searches for lower electronic states (190 atoms): 228 s on one H100.", "DD-r²SCAN relaxation of the perfect supercell, and band edges in the primitive cell, in our DFT code (190 atoms): 14 s on one H200.", "HISS in our DFT code: both charges' relaxations, the points of both curves, and the searches for lower electronic states (190 atoms): 202 s on one H100.", "HISS relaxation of the perfect supercell, and band edges in the primitive cell, in our DFT code (190 atoms): 28 s on one H200.", "r²SCAN in our DFT code: both charges' relaxations, the points of both curves, and the searches for lower electronic states (190 atoms): 686 s on 32 vCPUs (Intel Xeon 6975P-C).", "r²SCAN relaxation of the perfect supercell, and band edges in the primitive cell, in our DFT code (190 atoms): 12 s on 32 vCPUs (AMD EPYC)."]}